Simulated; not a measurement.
{"formula": "TiNBr", "space_group": "Pmmn", "property": "point defect", "of": {"defect": "N vacancy"}, "method": {"name": "DD-RSH-CAM supercell at one k-point, with the atoms held where r²SCAN+rVV10 left them after a search in PBEsol, and corrected for its size", "program": "Our DFT code for the hybrid's energies, with VASP 6.6.1 for the search and the defect's orbitals, our DFT code for the band gap and the permittivities, and pydefect 0.10.1 for the correction", "known_error": "Seven anion vacancies' levels were 0.2 eV from measured ones on average. Those checks against measurement, and any on this hybrid's levels in the notes, took its energies from VASP, and weren't repeated with our DFT code's, which are used here."}, "notes": ["Charges from +3 to +1 were calculated, in a supercell of 48 atoms whose images lie 10.3 Å apart. There, at one mean-value k-point, away from Γ, VASP relaxed five defect structures with PBEsol, and then, with r²SCAN+rVV10, the best at each charge that the defect held. A relaxation stops, often at its first step in the second functional, once it is predicted to gain under 4 meV more in the first or 8 meV in the second, and that gain is counted. One that runs out of steps may have up to 50 meV left. The size correction (after Kumagai and Oba) uses a static permittivity of 5 to 78 by axis."], "caution": "Some of these results are doubtful; see the notes after them.", "values": {"host_band_gap_eV": 2.19, "stable_charges": [3, 2, 1, 0], "further_charges_may_be_stable": true, "transition_levels": [{"charges": "+3/+2", "above_valence_band_eV": 1.4, "below_conduction_band_eV": 0.79}, {"charges": "+2/+1", "above_valence_band_eV": 1.53, "below_conduction_band_eV": 0.66}, {"charges": "+1/0", "above_valence_band_eV": 2.18, "below_conduction_band_eV": 0.01, "kind": "shallow donor"}]}, "structure": {"origin_choice": 2, "cell": {"a": 3.354, "b": 3.913, "c": 8.333}, "sites": [["Ti", "2a", 0.25, 0.25, 0.0903], ["N", "2b", 0.25, 0.75, 0.041], ["Br", "2b", 0.25, 0.75, 0.6718]], "relaxed_in": "r²SCAN+rVV10", "starting_structure": "a measured one from the Crystallography Open Database"}, "ground_state": {"method": "r²SCAN+rVV10", "program": "our DFT code", "energy_above_hull_meV_per_atom": 0, "magnetic_order": "none"}, "notes_on_the_results": {"notes": ["VASP then ran DD-RSH-CAM on three of the defect's structures and on the perfect cell, with the atoms held. Those are the states that were stable in r²SCAN or might become so, and the hybrid hasn't tested any other charge. The valence-band top is the perfect cell's highest level, moved by r²SCAN's step from its k-point to the true top, and the gap of 2.2 eV is DD-RSH-CAM's by our DFT code. DD-RSH-CAM's share of exact exchange falls from 100% at short range to 13% at long range, which is the inverse of the crystal's electronic permittivity, and is half way between at 0.4 Å. Where a band edge is made of d levels whose shell isn't full, DD-RSH-CAM's gap can be far too wide: by 1 to 3 eV in the monoxides from MnO to NiO (Liu et al., 2020, J. Phys.: Condens. Matter 32, 015502). In our tests it is 0.7 eV too wide in TiO₂, whose shell is empty, and in LiCoO₂, whose cobalt has no moment, it is 6.5 eV where HSE06 gives 4.2. Our DFT code then ran each of VASP's DD-RSH-CAM supercells again, with its own PAW files, starting from VASP's spins, and sought no other spin. The hybrid's energies and forces, the potentials for its size corrections and the perfect cell's levels are all our DFT code's. VASP's runs give only the shapes and heights of the defect's orbitals, which decide whether a state counts, and the atoms' shares of the spin.", "As the Fermi level rises through the gap, the defect's charge goes from +3 to +2, then +1, then 0. (+3/+2) lies 1.40 eV above the valence-band top and 0.79 eV below the conduction-band bottom. (+2/+1) lies 1.53 eV above the valence-band top and 0.66 eV below the conduction-band bottom. (+1/0) is shallow: no supercell had that charge, and a hydrogen-like model with a calculated band mass of 0.4 free-electron masses binds it by roughly 0.01 eV. No negative state was found to be stable in the gap.", "Counting from the valence-band top, the study from r²SCAN+rVV10's energies, in HSE06's gap of 1.6 eV, has (+3/+2) at 1.07 eV; (+2/+1) at 1.17 eV; (+1/0) shallow, about 0.01 eV from the conduction-band bottom by a hydrogen-like model. That puts (+3/+2) 0.53 eV and (+2/+1) 0.43 eV below HSE06's conduction-band bottom. Not all of that study's levels are settled.", "At a charge of +3, its 4 nearest Ti (at first 2.00 Å away) move about 0.3 Å outwards. At a charge of +2, with one unpaired electron and 74% of the atoms' spin on four Ti, its 4 nearest Ti (at first 2.00 Å away) move about 0.2 Å outwards. At a charge of +1, its 4 nearest Ti (at first 2.00 Å away) move about 0.15 Å outwards.", "No run was made at a charge of 0, so a deeper state there isn't ruled out. No run was made at a negative charge, since the search stops where PBEsol shows no level of the defect's own for more electrons, so such a state isn't ruled out.", "A shallow level's depth isn't the hybrid's own, since the model takes its mass and permittivity from the study in r²SCAN. The charge +2 is stable by only 0.07 eV, which is within this method's error, so it may not be stable at all.", "The remaining notes are on the crystal's structure and ground state.", "At its size, the gap in r²SCAN+rVV10 is typically 20 to 40% too narrow, by our tests, and can be under half the real one."]}, "run_times": {"this_property": ["Our DFT code, r²SCAN DFPT permittivity and Born charges with their ground state (6 atoms, 210 k-points, 1,666-point k-mesh for the density and further k-points of its own for the field's response): 2.7 min on 4 vCPUs (Intel Xeon 6975P-C).", "Our DFT code, RPA@r²SCAN dielectric matrix at one q-point with its ground state (6 atoms, 4 k-points, 982 empty bands, 150 eV screening cutoff): 10 s on 16 vCPUs (Intel Xeon).", "Our DFT code, DD-RSH-CAM single point (6 atoms, 128 k-points): 26 s on 16 vCPUs (Intel Xeon).", "Our DFT code, r²SCAN single point, 2 runs (6 atoms): 5 s (336 k-points) and 7 s (80 k-points) on 4 vCPUs.", "Our DFT code, r²SCAN single point with band energies, 2 runs (6 atoms, 210 k-points): 4 s (bands at 12 k-points) and 13 s (bands at 219 k-points) on 4 vCPUs.", "Our DFT code, HSE06 single point (6 atoms, 128 k-points): 12 s on 16 vCPUs (Intel Xeon).", "Our DFT code, r²SCAN single point with band energies (6 atoms, 216 k-points, bands at 4 k-points): 7 s on 4 vCPUs (Intel Xeon).", "Our DFT code, r²SCAN DFPT Γ-point phonons, permittivity and Born charges with their ground state (6 atoms, 210 k-points, 1,666-point k-mesh for the density and further k-points of its own for the field's response): 2.3 min on 16 vCPUs (Intel Xeon).", "pydefect, finite-size charge corrections, 14 runs: 2 to 3 s each on 4 vCPUs (AMD EPYC), summing to 33 s.", "Our DFT code, DD-RSH-CAM single point of a supercell, 4 runs (1 k-point): from 95 s (48 atoms) to 7.1 min (47 atoms, spin-polarised) on 4 vCPUs (Intel Xeon), summing to 17 min.", "Its runs, timed or not, include those on the perfect crystal, and the semilocal search for the defect's structures."]}}